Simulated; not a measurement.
{"property": "adsorption energy", "adsorbate": "SiF4", "adsorbate_name": "silicon tetrafluoride", "adsorbate_formula": "F4Si", "surface": "bare anatase TiO₂(101)", "series": ["Adsorption of the compounds SiX4 on bare anatase TiO₂(101), changing the ligands", "Adsorption of the compounds MF4 on bare anatase TiO₂(101), changing the central atom M", "Adsorption of SiF4 on bare oxides, changing the oxide"], "definition": "The energy of the slab with one adsorbate, less those of the relaxed clean slab and the free adsorbate, so that a negative one means binding. It has no zero-point, thermal or spin–orbit term.", "method": "Plane-wave PAW DFT, with a dipole correction and Gaussian smearing of 0.01 eV, extrapolated to none. r²SCAN+rVV10 relaxed the slabs at a cutoff of 570 eV with the Γ point. rev-vdW-DF2, RPBE-D3, HSE06-D3 and ωB97M-V are self-consistent single points on those structures, at 510 eV (570 for ωB97M-V). D3 is the dftd3 library's, with zero damping for RPBE and Becke–Johnson damping for HSE06. The free adsorbate is in a box, at Γ. The DFT code's cutoffs are the middle of a smooth edge, and its single points have its search for lower electronic states. The slab's runs have no spin, and that with the adsorbate was tested for a magnetic state.", "slab": "The slab was cut from the bulk crystal, with 4 corrugated layers, of which the lowest is held. Its back is bare and relaxed. Its cell has 96 O and 48 Ti, and one adsorbate on one side, which is 0.86 per nm².", "search": "The learned potential PET-MAD with D3 and another learned potential proposed poses from 208 starts and 48 further moves. DFT took a few steps in 12 trials, and went on to relax 4. The search was for the whole molecule, and didn't look for its reactions, whose products may lie much lower. Starts were put in contact, so a barrier may lie between the gas and a structure here.", "known_errors": "Against 25 measured energies of small molecules on bare MgO, TiO₂ and ZnO, r²SCAN+rVV10 passed our check. It missed them by 0.12 eV on average (20% of their mean), always binding too strongly, and changes between like cases by 0.08 eV (23%). The other methods' errors in the energies were 9% in rev-vdW-DF2, 17% in RPBE-D3, 24% in HSE06-D3 and 19% in ωB97M-V. None of those adsorbates had F or Si, so this case counts as unchecked. In 76 adsorptions of molecules on silicon and, less often, its oxide and nitride, mostly weak ones, the mean differences from our values corrected to CCSD(T) were 8% (0.05 eV) for r²SCAN+rVV10, 10% for rev-vdW-DF2, 12% for ωB97M-V, 15% for RPBE-D3 and 17% for HSE06-D3. In 70 random cases, two searches that were at least as thorough as this one differed by over 0.05 eV in five (by up to 1.2 eV, or about 50%), and in a sixth only one of them found a minimum with the molecule whole. So a lower structure is missed in a few per cent or more. In 25 cases, 1.3 to 2 times the area moved the energy by 0.02 eV on average (1%), and 0.19 at most. In 27 cases on nine crystalline faces, a slab half as thick again moved it by 0.01 eV on average (1%) and 0.08 at most, but on rutile TiO₂(110) the thickness moved it by up to 0.3 eV (12%).", "adsorption_energy_eV": {"r²SCAN+rVV10": -0.81, "rev-vdW-DF2": -0.48, "RPBE-D3": -0.21, "HSE06-D3": -0.69, "ωB97M-V": -0.75}, "agreement": "The 5 functionals agree on the sign. They span 0.60 eV, or 74% of r²SCAN+rVV10's value.", "lower_product_from_another_start": {"about": "So in r²SCAN+rVV10 the whole adsorbate is at best metastable. The barrier to this wasn't calculated and may be high, and other products may lie lower.", "binding": "It is split into F3Si (bonded to the surface's O and Ti) and F (bonded to the surface's Ti). Within the adsorbate 1 Si–F bond opened.", "energy_from_the_same_zero_eV": {"r²SCAN+rVV10": -1.29, "rev-vdW-DF2": -0.99, "RPBE-D3": -0.86, "HSE06-D3": -1.25, "ωB97M-V": -1.28}}, "in_r²SCAN+rVV10": {"geometry": {"about": "A bond here is a distance within 0.4 Å of the sum of two covalent radii, or 0.3 Å with H.", "binding": "2 of its F are each bonded to 1 Ti of the surface; its Si is bonded to 1 O of the surface.", "bonds_to_the_surface": {"adsorbate F (which had bonds to 1 Si) to surface Ti (which had bonds to 5 O)": {"ang": [2.1, 2.1], "bond_index_ICOBI": [0.25, 0.25]}, "adsorbate Si (which had bonds to 4 F) to surface O (which had bonds to 3 Ti)": {"ang": [1.73], "bond_index_ICOBI": [0.62]}}, "height_of_its_lowest_F_over_the_outermost_O_ang": 1.23, "its_most_changed_bonds_free_and_adsorbed_ang": {"Si–F": [[1.559, 1.724], [1.559, 1.723], [1.559, 1.572], [1.559, 1.572]]}, "largest_move_in_the_slab_but_for_H_ang": {"O": 0.34}, "shortest_distance_to_its_periodic_images_ang": 7.61}, "parts_of_the_energy_eV": {"straining_the_slab": 0.85, "straining_the_adsorbate": 2.77, "joining_the_two_in_those_shapes": -4.43}, "rVV10's_term_within_the_whole_eV": -0.3, "bader_charges_e": {"net_on_the_adsorbate's_atoms": 0.03, "at_its_closest_bonds_before_and_after": {"adsorbate F (which had bonds to 1 Si)": [-0.85, -0.83], "surface Ti (which had bonds to 5 O)": [2.29, 2.33], "adsorbate Si (which had bonds to 4 F)": [3.4, 3.38], "surface O (which had bonds to 3 Ti)": [-1.23, -1.47]}}, "dipole_of_the_free_adsorbate_debye": 0.0, "shift_of_the_vacuum_level_on_adsorption_eV": 0.73, "vibrations": {"about": "Harmonic and unscaled. The slab is fixed but for atoms bonded to the adsorbate (unless 6.5 or more times as heavy as their partner), so some modes are partly the slab's. The zero-point change is with all of it fixed. The adsorbed list has only modes with over 12% of their kinetic energy on the adsorbate, so it may lack the Si–O stretching against the surface, in which mostly the slab's lighter atom moves. Modes against the surface are rough, and those under 100 cm⁻¹ aren't listed.", "free_per_cm": [1028, 1026, 1025, 790, 381, 380, 380, 260, 259], "adsorbed_per_cm": [1002, 896, 702, 669, 633, 510, 480, 476, 466, 416, 396, 361, 328, 323, 318, 249, 242, 155, 131, 124, 111], "change_of_zero_point_energy_on_adsorption_eV": 0.04}, "other_relaxed_structures": [{"binding": "Its F is near enough to the surface's Ti for a long or partial bond.", "closest_bonds": ["adsorbate F (which had bonds to 1 Si) to surface Ti (which had bonds to 5 O), 2.62 Å"], "energy_from_the_same_zero_eV": -0.54}], "structure": {"about": "In Å, from the slab's nearest atom, with z along the outward normal.", "cell_ang": [[11.325, 0.0, 0.0], [0.0, 10.247, 0.0], [0.0, 0.0, 30.0]], "adsorbate": ["Si 0.00 -0.18 1.72", "F 0.00 -1.46 2.63", "F 1.71 -0.24 1.54", "F -1.71 -0.24 1.54", "F 0.00 1.18 2.51"], "nearest_atoms_of_the_slab": ["O 0.00 0.00 0.00", "Ti -2.00 0.53 -0.39", "Ti 2.00 0.53 -0.40", "O 1.96 2.19 0.35", "O -1.96 2.19 0.35", "O 0.00 -2.98 0.27", "O 3.81 0.01 -0.34", "O -3.81 0.01 -0.34", "O -1.85 -1.38 -1.13", "O 1.86 -1.38 -1.13", "Ti 0.00 -1.87 -1.18", "O 3.75 -2.98 0.29", "O -3.75 -2.98 0.29", "Ti -3.77 -1.84 -1.13", "Ti 3.77 -1.84 -1.13"]}}, "orbital_levels_from_the_vacuum_eV": {"about": "A thin slab's edges differ from a thick crystal's, and may be those of either face. An empty level within 1.2 eV of the vacuum is left out.", "r²SCAN+rVV10": {"clean_slab_over_the_whole_zone": {"highest_filled": -7.73, "lowest_empty": -4.96}, "free_adsorbate": {"highest_filled": -11.15}, "clean_slab_on_the_mesh": {"highest_filled": -7.85, "lowest_empty": -4.96}, "with_the_adsorbate_on_the_mesh": {"highest_filled": -8.57, "lowest_empty": -5.69, "shares_of_those_on_the_adsorbate": [0.0, 0.0]}}, "HSE06": {"clean_slab_over_the_whole_zone": {"highest_filled": -8.46, "lowest_empty": -4.55}, "free_adsorbate": {"highest_filled": -12.4}, "clean_slab_on_the_mesh": {"highest_filled": -8.58, "lowest_empty": -4.55}, "with_the_adsorbate_on_the_mesh": {"highest_filled": -9.32, "lowest_empty": -5.3, "shares_of_those_on_the_adsorbate": [0.0, 0.0]}}}, "runs_below": "They are those on the slab with its adsorbate, and any that ran out of memory. The references' had like inputs, and are left out with their warnings. The first steps were stopped after six on purpose, which the DFT code can call a failure.", "run_times": ["relaxations with a learned potential, and not DFT (149 atoms): 12 s on one shared H100.", "search for poses with the learned potential PET-MAD-S 1.6.0 and D3 (149 atoms): 1,455 s on 16 vCPUs (AMD EPYC).", "r²SCAN+rVV10 first steps from several poses in the DFT code, 4 runs (149 atoms): 176 to 416 s each on 8 vCPUs (AMD EPYC).", "r²SCAN+rVV10 relaxation, 2 runs (149 atoms): 119 to 186 s each on 8 vCPUs (AMD EPYC).", "r²SCAN+rVV10 forces at displaced structures, for vibrations, in the DFT code (149 atoms): 2,373 s on 8 vCPUs (AMD EPYC).", "r²SCAN+rVV10 single point, 3 runs (149 atoms): 236 to 362 s each on 8 vCPUs (AMD EPYC).", "rev-vdW-DF2 and RPBE single points, 2 runs (149 atoms): 40 to 63 s each on 8 vCPUs (AMD EPYC).", "HSE06 single point, 2 runs (149 atoms): 17 to 20 s each on one H200.", "ωB97M-V single point, 2 runs (149 atoms): 28 to 32 s each on one H200."]}